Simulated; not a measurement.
{"material": "amorphous SiO₂/largely crystalline HfO₂ with an oxide layer of 50% Ba and 50% La, at 3.6×10¹⁴ cations/cm²", "family": "thinner and thicker dipole layers between amorphous silica and largely crystalline hafnia", "design": {"dopant": "La", "codopant": "Ba", "share": 50, "cations": 4}, "added_cations_1e14_per_cm2": {"Ba": 1.81, "La": 1.81}, "method": "Learned potentials made this structure. NEP89 quenched the two films, and PET-MAD relaxed them, and then, with every mass set to 25 u, melted the middle of the stack at 5000 K, held it at 3200 K for 4.5 ps, cooled it to 1400 K in 9 ps and then to 100 K, and relaxed it. r²SCAN at 500 eV (PAW, Γ point, dipole correction) then relaxed it for up to 12 steps, towards 0.12 eV/Å. Atoms tagged 0 stayed where the potentials put them, and those tagged 2 moved as one body. The undoped stacks' and crystalline oxides' values were calculated beforehand in the DFT code, with the same PAW files. A threshold shift is the vacuum step of a blank, which is the same stack with a layer of HfO₂, less this stack's. The blank's layer has as many cations as this one. What HSE06 adds to the blank is taken from a blank with eight. No cell was tested for whether bonds still join the silica to the hafnia.", "check_against_measurements": "At this dose the method failed its check. With La, Al and Y, mean shifts from the blank were 0.165 V off, where predicting no shift gives 0.166, though the three came out in the measured order. From the stack with no layer, which wasn't the check's zero, they were 0.05 V off. The measured values were interpolated or scaled from other doses, and the other elements and quantities are unchecked at this one. No measured shift was compared for Ba. Measured with La alone, in other stacks: −55 mV for each 10¹⁴/cm² (Suarez-Segovia et al., IEEE Electron Device Letters), and −0.35 V from a cap of unknown dose (Sato et al., VLSI Symposium 2008).", "limits": "There is no silicon channel, gate metal or fixed charge, and the layer was put at the interface by hand. The potentials have no explicit long-range electrostatics. PET-MAD's energies favour large dipoles more than r²SCAN's do, so it probably exaggerates differences between layers. The slab's free faces can set its gap. The melt's height is fixed by an assumed volume for each oxide, which the added thickness mostly repeats.", "note": "This is one small glass. Its step scatters from glass to glass by 0.6 to 1.2 V, depending on the layer, so only the mean of many is a prediction. A state's shares are as the DFT code divides it among the atoms, and another division would give other shares.", "zero_of_the_shifts": "The blank only adds HfO₂ to HfO₂, which should shift nothing, yet its vacuum step lies 0.21 ± 0.05 V from that of the stack with no layer, for an unknown cause. So the zero of these shifts is unsure by about that much, and those from the blank were mostly more negative than the measured ones.", "threshold_shift_of_all_cells_V": {"mean": -0.642, "standard_error": 0.069, "cells": 128, "mean_from_the_stack_with_no_layer": -0.429}, "r2SCAN": {"vacuum_step_hafnia_less_silica_eV": -1.048, "slab_gap_eV": 3.88, "highest_filled_state_shares": {"O": 0.93, "Si": 0.02, "Hf": 0.01, "La": 0.0, "Ba": 0.03}, "lowest_empty_state_shares": {"O": 0.4, "Si": 0.0, "Hf": 0.6, "La": 0.0, "Ba": 0.0}, "threshold_shift_V": -1.323, "largest_force_left_eV_per_angstrom": 0.081, "dopants": {"Ba": {"effective_coordination_number": 4.54, "oxygen_bond_angstrom": 2.657, "share_of_its_oxygens_on_Si": 0.42, "share_of_its_oxygens_on_Hf": 0.75}, "La": {"effective_coordination_number": 6.36, "oxygen_bond_angstrom": 2.524, "share_of_its_oxygens_on_Si": 0.71, "share_of_its_oxygens_on_Hf": 0.64}}, "Si_O_Si_bridges": 41, "oxygens_on_one_Si": 14, "O_O_bonds": 0}, "structure_from_the_learned_potentials": {"cell_angstrom": [10.5, 10.5, 29.0], "elements": "O O Si O Si Si Si O O O O Si O O O O O O O Si O Si O Si O Si Si O O Si O Si O O O O O Si O O Si O Si Si O O Si O O O O Si Si O O O Si O Si O O O O O O O O Si O Si Si O O O O O Hf O O Hf Hf Hf O O Hf O O O O O Hf O O Hf Hf Hf Hf O O O O O Hf O Hf O O O Hf O O O O O O O Hf Hf Hf Hf Hf O Hf Hf O O O O O O Hf O O Hf O O O Hf O O Hf O O O La La O Ba O O O O Ba", "tags": "101011100100100101101010100100100100001110111010000001001110011101100010112121111111211222211212121111211221211222221111112121111111211112211111111111111", "positions_angstrom": [[3.629, 1.082, 10.119], [4.858, 1.587, 7.883], [4.984, 6.81, 9.805], [4.294, 5.002, 6.961], [9.914, 2.384, 16.407], [3.669, 1.583, 11.668], [0.582, 5.852, 13.405], [9.667, 4.363, 6.366], [8.791, 8.791, 8.509], [2.364, 0.917, 12.299], [9.619, 6.216, 8.029], [8.195, 3.984, 6.986], [1.7, 6.33, 12.407], [8.882, 0.385, 5.414], [7.023, 5.058, 6.63], [8.758, 3.061, 11.006], [2.601, 3.229, 6.15], [4.991, 1.002, 12.37], [6.245, 3.77, 10.675], [2.325, 1.642, 6.251], [7.151, 4.936, 14.716], [7.65, 1.052, 6.26], [5.322, 7.529, 13.324], [9.894, 7.629, 8.765], [6.652, 9.605, 12.897], [5.708, 5.776, 7.218], [1.197, 8.036, 6.49], [5.196, 3.32, 15.696], [0.794, 8.129, 8.087], [0.125, 5.529, 6.935], [5.606, 7.998, 10.764], [8.999, 10.402, 8.515], [2.305, 1.253, 7.854], [5.227, 4.466, 13.14], [0.942, 1.291, 5.508], [7.701, 0.554, 7.812], [5.988, 5.991, 8.806], [3.509, 1.893, 8.76], [7.43, 0.923, 11.318], [7.833, 7.48, 12.104], [4.932, 4.3, 11.566], [0.524, 9.231, 5.637], [6.363, 8.138, 12.258], [6.559, 0.733, 12.669], [10.025, 2.021, 14.842], [8.339, 3.732, 8.583], [5.589, 4.604, 14.764], [3.242, 3.494, 8.77], [4.696, 9.592, 7.326], [5.389, 7.23, 6.556], [7.774, 2.646, 6.207], [4.857, 0.524, 6.625], [4.173, 8.086, 7.234], [8.1, 5.54, 10.433], [3.883, 7.493, 8.728], [3.593, 0.827, 5.642], [7.777, 4.004, 10.106], [4.422, 5.694, 10.846], [8.925, 6.545, 11.369], [1.544, 5.079, 7.595], [6.196, 0.616, 5.727], [10.01, 1.331, 12.37], [3.75, 3.196, 11.538], [9.936, 7.39, 10.388], [0.556, 6.672, 5.869], [9.443, 0.557, 9.906], [9.668, 5.616, 12.469], [10.387, 0.167, 5.994], [2.803, 8.039, 6.373], [2.924, 4.26, 7.365], [8.968, 1.418, 11.182], [10.269, 0.291, 7.605], [5.048, 2.719, 20.176], [8.418, 1.047, 20.885], [6.113, 4.509, 21.762], [7.379, 2.602, 19.071], [1.838, 6.255, 22.739], [5.111, 6.339, 20.21], [9.208, 3.832, 16.56], [1.46, 6.396, 18.908], [5.646, 6.179, 18.083], [1.026, 1.066, 13.812], [4.348, 4.695, 18.579], [8.503, 7.971, 20.816], [9.523, 1.006, 22.516], [4.587, 9.842, 15.319], [0.928, 2.387, 16.929], [6.111, 1.008, 21.769], [8.309, 2.756, 22.863], [3.168, 8.007, 22.7], [7.001, 6.261, 21.144], [0.786, 9.743, 14.325], [5.65, 7.73, 16.882], [1.838, 9.752, 22.742], [4.084, 8.045, 20.875], [7.001, 2.758, 21.144], [1.607, 2.464, 18.849], [8.307, 6.251, 22.859], [2.582, 1.654, 14.966], [0.445, 0.607, 19.177], [0.446, 8.226, 19.365], [2.122, 9.767, 16.954], [9.525, 4.507, 22.504], [2.673, 7.828, 14.774], [3.545, 0.682, 16.409], [3.164, 1.005, 22.69], [0.086, 2.749, 21.8], [1.681, 6.654, 16.977], [7.001, 9.759, 21.147], [8.427, 4.542, 20.71], [2.606, 6.137, 20.83], [8.306, 9.753, 22.87], [0.086, 6.254, 21.803], [0.085, 9.752, 21.812], [6.11, 8.008, 21.771], [0.798, 4.502, 23.576], [4.089, 4.502, 20.781], [4.104, 0.972, 20.849], [4.541, 7.822, 15.163], [8.661, 4.408, 18.499], [5.382, 2.971, 17.738], [0.062, 6.952, 14.486], [9.523, 8.007, 22.512], [9.048, 7.953, 18.72], [3.166, 4.508, 22.688], [9.892, 6.014, 18.631], [2.65, 9.72, 20.928], [3.085, 7.918, 19.062], [3.055, 0.831, 19.043], [3.321, 2.64, 17.448], [0.871, 8.222, 15.73], [5.098, 9.746, 20.283], [0.798, 1.007, 23.586], [8.999, 1.093, 18.954], [4.566, 5.702, 15.472], [7.392, 6.562, 19.067], [1.717, 4.45, 18.643], [1.837, 2.754, 22.737], [0.797, 8.001, 23.584], [7.936, 9.766, 19.086], [1.881, 9.634, 18.938], [9.624, 8.505, 16.904], [6.761, 4.605, 17.581], [2.602, 2.809, 20.806], [8.68, 3.628, 13.809], [2.387, 4.338, 16.069], [0.762, 4.436, 14.19], [2.555, 8.504, 12.217], [7.191, 1.58, 13.859], [8.929, 1.219, 16.974], [5.41, 1.049, 17.277], [9.973, 2.941, 19.024], [7.165, 10.142, 15.94]]}, "structure_after_r2SCAN": {"cell_angstrom": [10.5, 10.5, 29.0], "elements": "O O Si O Si Si Si O O O O Si O O O O O O O Si O Si O Si O Si Si O O Si O Si O O O O O Si O O Si O Si Si O O Si O O O O Si Si O O O Si O Si O O O O O O O O Si O Si Si O O O O O Hf O O Hf Hf Hf O O Hf O O O O O Hf O O Hf Hf Hf Hf O O O O O Hf O Hf O O O Hf O O O O O O O Hf Hf Hf Hf Hf O Hf Hf O O O O O O Hf O O Hf O O O Hf O O Hf O O O La La O Ba O O O O Ba", "tags": "101011100100100101101010100100100100001110111010000001001110011101100010112121111111211222211212121111211221211222221111112121111111211112211111111111111", "positions_angstrom": [[3.689, 1.095, 10.114], [4.858, 1.587, 7.883], [4.987, 6.819, 9.795], [4.294, 5.002, 6.961], [9.982, 2.339, 16.36], [3.672, 1.614, 11.654], [0.601, 5.85, 13.37], [9.667, 4.363, 6.366], [8.791, 8.791, 8.509], [2.346, 0.936, 12.223], [9.619, 6.216, 8.029], [8.195, 3.984, 6.986], [1.713, 6.314, 12.361], [8.882, 0.385, 5.414], [7.023, 5.058, 6.63], [8.752, 3.087, 10.998], [2.601, 3.229, 6.15], [4.974, 1.076, 12.416], [6.218, 3.776, 10.62], [2.325, 1.642, 6.251], [7.17, 4.936, 14.694], [7.65, 1.052, 6.26], [5.365, 7.518, 13.282], [9.894, 7.629, 8.765], [6.629, 9.635, 12.83], [5.708, 5.776, 7.218], [1.197, 8.036, 6.49], [5.178, 3.341, 15.654], [0.794, 8.129, 8.087], [0.125, 5.529, 6.935], [5.637, 8.007, 10.725], [8.999, 10.402, 8.515], [2.305, 1.253, 7.854], [5.267, 4.452, 13.093], [0.942, 1.291, 5.508], [7.701, 0.554, 7.812], [5.988, 5.991, 8.806], [3.509, 1.893, 8.76], [7.386, 0.998, 11.31], [7.867, 7.528, 12.088], [4.923, 4.313, 11.53], [0.524, 9.231, 5.637], [6.383, 8.159, 12.217], [6.542, 0.767, 12.674], [10.085, 2.01, 14.795], [8.339, 3.732, 8.583], [5.611, 4.604, 14.712], [3.242, 3.494, 8.77], [4.696, 9.592, 7.326], [5.389, 7.23, 6.556], [7.774, 2.646, 6.207], [4.857, 0.524, 6.625], [4.173, 8.086, 7.234], [8.073, 5.554, 10.447], [3.883, 7.493, 8.728], [3.593, 0.827, 5.642], [7.763, 4.02, 10.096], [4.416, 5.716, 10.837], [8.93, 6.551, 11.366], [1.544, 5.079, 7.595], [6.196, 0.616, 5.727], [9.984, 1.338, 12.353], [3.721, 3.228, 11.52], [9.944, 7.385, 10.381], [0.556, 6.672, 5.869], [9.411, 0.559, 9.912], [9.672, 5.621, 12.458], [10.387, 0.167, 5.994], [2.803, 8.039, 6.373], [2.924, 4.26, 7.365], [8.937, 1.444, 11.174], [10.269, 0.291, 7.605], [5.151, 2.688, 20.088], [8.523, 1.006, 20.823], [6.225, 4.466, 21.69], [7.488, 2.552, 19.015], [1.95, 6.213, 22.667], [5.221, 6.288, 20.158], [9.255, 3.776, 16.512], [1.568, 6.356, 18.828], [5.726, 6.16, 18.025], [1.048, 1.049, 13.753], [4.402, 4.696, 18.496], [8.614, 7.918, 20.75], [9.635, 0.964, 22.445], [4.648, 9.833, 15.235], [0.996, 2.341, 16.88], [6.223, 0.966, 21.697], [8.421, 2.714, 22.791], [3.28, 7.964, 22.628], [7.113, 6.219, 21.072], [0.845, 9.728, 14.257], [5.718, 7.709, 16.82], [1.95, 9.71, 22.67], [4.197, 8.005, 20.81], [7.114, 2.715, 21.072], [1.698, 2.429, 18.793], [8.419, 6.208, 22.787], [2.624, 1.637, 14.892], [0.554, 0.565, 19.132], [0.556, 8.182, 19.309], [2.205, 9.74, 16.888], [9.637, 4.465, 22.432], [2.726, 7.833, 14.701], [3.613, 0.671, 16.326], [3.276, 0.962, 22.618], [0.198, 2.706, 21.728], [1.753, 6.624, 16.898], [7.113, 9.716, 21.075], [8.535, 4.504, 20.638], [2.715, 6.1, 20.764], [8.419, 9.71, 22.798], [0.198, 6.212, 21.731], [0.197, 9.71, 21.74], [6.223, 7.966, 21.699], [0.91, 4.459, 23.504], [4.191, 4.468, 20.715], [4.213, 0.93, 20.776], [4.587, 7.817, 15.11], [8.745, 4.369, 18.438], [5.447, 2.947, 17.696], [0.098, 6.969, 14.439], [9.635, 7.964, 22.44], [9.16, 7.899, 18.661], [3.278, 4.466, 22.616], [9.992, 5.971, 18.56], [2.768, 9.672, 20.862], [3.21, 7.879, 18.982], [3.172, 0.775, 18.977], [3.383, 2.595, 17.401], [0.945, 8.214, 15.681], [5.212, 9.705, 20.216], [0.91, 0.964, 23.514], [9.112, 1.044, 18.898], [4.584, 5.71, 15.388], [7.486, 6.538, 18.992], [1.79, 4.411, 18.595], [1.949, 2.711, 22.665], [0.909, 7.959, 23.512], [8.041, 9.718, 19.044], [1.994, 9.593, 18.878], [9.708, 8.504, 16.857], [6.826, 4.562, 17.549], [2.71, 2.761, 20.739], [8.719, 3.62, 13.801], [2.47, 4.289, 15.991], [0.79, 4.439, 14.158], [2.559, 8.497, 12.184], [7.207, 1.56, 13.88], [9.016, 1.158, 16.919], [5.492, 1.044, 17.181], [10.062, 2.9, 18.96], [7.245, 10.072, 15.902]]}, "run_times": ["melt and quench of 2 cells with the learned potential PET-MAD, 64 runs (153 atoms): 1,863 to 4,908 s each on 4 vCPUs (AMD EPYC, Intel Xeon).", "r²SCAN relaxation, 128 runs (153 atoms): 119 to 816 s each on 16 vCPUs (AMD EPYC, Intel Xeon).", "HSE06 single point, 4 runs (153 atoms): 329 to 444 s each on 16 vCPUs (AMD EPYC)."]}